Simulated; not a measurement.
{"formula": "RbSbO2", "space_group": "C2/c", "property": "surface energy and band edges", "of": {"face": "(1 1 -1)", "termination": "O, with Sb at 0.37 Å beneath it as cut"}, "method": {"name": "r²SCAN on a slab, with HSE06 for the band edges that are marked so", "program": "dft", "known_error": "In our tests on ten faces, ionisation energies were on average 0.4 eV off in HSE06 and 0.8 in r²SCAN, and up to 1.1 and 1.7 too low (MgO), and seven faces' affinities 0.3 and 0.4 eV off on average, and up to 0.9 and 1.2; the surface energy is untested."}, "notes": ["The cut breaks 5.6 Rb–O (3.01 Å) and 5.6 Sb–O (2.18 Å) bonds per nm², for the two new faces together.", "The slab is bare and stoichiometric. A learned potential (PET-OMat) chose its cut and starting positions, from which r²SCAN relaxed it, with its middle held. A reconstruction may have been missed.", "The values leave out spin–orbit coupling.", "The remaining notes are on the crystal's structure and ground state.", "The gap in r²SCAN is typically 20 to 30% too narrow, by our tests."], "caution": "The crystal's structure or ground state is in some doubt; see the notes after the results.", "structure": {"cell": {"a": 8, "b": 9.021, "c": 5.596, "beta": 123.32}, "sites": [["Rb", "4e", 0, 0.1415, 0.25], ["Sb", "4e", 0, 0.5892, 0.25], ["O", "8f", 0.1756, 0.4528, 0.21]], "relaxed_in": "r²SCAN", "starting_structure": "a calculated one from the Materials Project", "slab": {"atoms": 40, "thickness_A": 23.5, "surface_cell": {"a": 6.03, "b": 6.56, "gamma": 114.9}}}, "values": {"surface_energy_J_per_m2": 0.35, "ionisation_energy_eV": 5.13, "electron_affinity_eV": 2.57, "ionisation_energy_hse06_eV": 5.52, "electron_affinity_hse06_eV": 2.3, "gap_at_face_eV": 2.56, "tensile_surface_stress_averaged_over_directions_N_per_m": -0.5, "outer_atoms_move_out_from_slab_middle_A": {"O": -0.42}}, "ground_state": {"method": "r²SCAN", "program": "dft", "energy_above_hull_meV_per_atom": 0, "magnetic_order": "none"}, "notes_on_the_results": {"notes": ["The remaining notes are on the crystal's structure and ground state.", "Learned potentials relaxed some other structures of this formula and put them higher, and DFT didn't calculate them, so one may still be lower."]}, "run_times": {"this_property": ["The learned potential PET-OMat, first guess at the structure, which DFT may not use (8 atoms): 11 s on 4 vCPUs (Intel Xeon).", "The learned potential PET-OMat, screening and relaxations of candidate slabs, 3 runs (at most 128 atoms): from 60 s (1 face) to 3.5 min (12 faces) on 16 vCPUs (AMD EPYC), summing to 5.7 min.", "r²SCAN relaxation in a fixed cell, 6 runs (9 k-points, cell with vacuum): from 10 s (24 atoms, 5 steps) to 22 s (40 atoms, 6 steps) on 16 vCPUs (AMD EPYC), summing to 86 s.", "r²SCAN single point, 7 runs: from 8 s (8 atoms, 72 k-points) to 23 s (24 atoms, 12 k-points, cell with vacuum) on 4 vCPUs (AMD EPYC), summing to 79 s.", "r²SCAN single point, 5 runs (cell with vacuum): from 11 s (24 atoms, 16 k-points) to 42 s (32 atoms, 16 k-points) on 16 vCPUs, summing to 99 s.", "r²SCAN single point with band energies, 3 runs (cell with vacuum): from 29 s (32 atoms, 16 k-points, bands at 29 k-points) to 35 s (40 atoms, 16 k-points, bands at 20 k-points) on 16 vCPUs (AMD EPYC), summing to 96 s.", "r²SCAN single point with band energies, 2 runs (8 atoms, bands at 1 k-point): 5 s (45 k-points) and 6 s (60 k-points) on 4 vCPUs (AMD EPYC).", "HSE06 single point with band energies (8 atoms, 60 k-points, bands at 2 k-points): 11 s on 16 vCPUs (AMD EPYC).", "HSE06 single point, 3 runs (24 atoms, cell with vacuum): from 18 s to 33 s (both of those: 6 k-points) on 16 vCPUs (AMD EPYC), summing to 73 s.", "Together these used 3.2 vCPU-hours.", "These runs were for 3 cuts of its faces together."]}}